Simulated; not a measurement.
{"formula": "Na4PmTm3Te8", "space_group": "R-3m", "property": "effective masses", "method": {"name": "r²SCAN+rVV10 without spin–orbit coupling or phonons, as the bare bands' conductivity masses, averaged over each edge's carriers at 300 K", "program": "Our DFT code and BoltzTraP2 26.3.1", "known_error": "We have no test with 4f electrons in the core, and in our tests against HSE06 with spin–orbit coupling, r²SCAN's mean masses were 8% off for the electrons of 12 semiconductors and 13% off for the holes of nine, which were mostly too light."}, "notes": ["A carrier's mass is the harmonic mean over directions.", "The distance to the next band is the least at one k-point, among the states within 0.1 eV of the edge.", "Spin–orbit coupling on its heavy atoms can change the masses markedly.", "Real 4f levels, which are left out, can lie within the gap, and then take the place of a band edge.", "Spin–orbit coupling splits a degenerate valence top, and can make the holes' density-of-states mass lighter.", "The calculated cell is nearly 4 copies of a smaller one. That folds the bands, so the next band can be the same one, brought from another wavevector.", "The remaining notes are on the crystal's structure and ground state.", "Pm and Tm are calculated as trivalent, with their 4f electrons held in the core, so those moments and levels are left out. Their PAW files are pslibrary's, regenerated with an added f projector that was set by agreement with VASP.", "Tm's empty 4f level may really lie below the conduction band, and narrow the gap.", "The gap in r²SCAN+rVV10 is typically 20 to 30% too narrow, by our tests.", "With spin–orbit coupling a gap in r²SCAN+rVV10 is usually too narrow, so it needn't be nearer the real one than the gap without.", "The ground state's values with spin–orbit coupling are our DFT code's without it, plus the changes that VASP finds in r²SCAN, since our DFT code can't add it with our PAW files that hold 4f electrons in the core."], "caution": "The crystal's structure or ground state is in some doubt; see the notes after the results.", "values": {"electron_mass_mₑ": 0.49, "electron_masses_by_direction_mₑ": {"in the ab plane": 0.42, "along c": 0.7}, "electron_density_of_states_mass_mₑ": 1.1, "effective_density_of_conduction_states_at_300_K_per_cm3": 2.9e+19, "distance_to_the_next_conduction_band_eV": 0.0, "hole_mass_mₑ": 0.51, "hole_masses_by_direction_mₑ": {"in the ab plane": 0.36, "along c": 2.5}, "hole_density_of_states_mass_mₑ": 1.1, "effective_density_of_valence_states_at_300_K_per_cm3": 2.7e+19, "distance_to_the_next_valence_band_eV": 0.0}, "structure": {"cell": {"a": 8.754, "c": 22.28}, "sites": [["Na", "3a", 0, 0, 0], ["Na", "9e", 0.5, 0, 0], ["Pm", "3b", 0, 0, 0.5], ["Tm", "9d", 0.5, 0, 0.5], ["Te", "6c", 0, 0, 0.2436], ["Te", "18h", 0.1627, 0.8373, 0.0882]], "relaxed_in": "r²SCAN+rVV10", "starting_structure": "a calculated one from the Alexandria database"}, "ground_state": {"method": "r²SCAN+rVV10", "program": "our DFT code", "energy_above_hull_meV_per_atom": 4, "magnetic_order_without_4f_moments": "none"}, "notes_on_the_results": {"notes": ["Two bands meet at the conduction bottom, to within 5 meV.", "Two bands meet at the valence top, to within 5 meV.", "The remaining notes are on the crystal's structure and ground state.", "The ground state's band edges weren't searched for again with spin–orbit coupling, so its gap with that may be too wide."]}, "run_times": {"this_property": ["Our DFT code, r²SCAN+rVV10 single point with band energies, 6 runs (16 atoms, 25 k-points): from 5 s (bands at 19 k-points) to 24 s (bands at 320 k-points) on 16 vCPUs (AMD EPYC), summing to 1.7 min.", "BoltzTraP2, band interpolation and Boltzmann transport (16 atoms, 6 bands, 601 irreducible k-points): 13 s on 4 vCPUs (AMD EPYC).", "Together these used 28 vCPU-minutes."]}}